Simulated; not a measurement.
{"formula": "VO(H2PO2)2·H2O", "space_group": "C2/c", "property": "band gap", "method": {"name": "HSE06, without phonons or spin–orbit coupling", "program": "dft", "known_error": "In our tests on seven magnetic oxides of Ti or V, HSE06's gap was 0.9 to 2.2 eV wider than the measured one."}, "notes": ["Excitations within a partly filled d shell can absorb light far below this gap.", "Coordinates of k are in the reciprocal axes of the conventional cell.", "The remaining notes are on the crystal's structure and ground state.", "r²SCAN+U+rVV10 can choose the wrong magnetic order, or give one to a crystal that really has none.", "A U can give moments to a compound with one d electron that really has none, as it does the metal SrVO₃, and VO₂, whose ions really pair."], "caution": "The crystal's structure or ground state is in some doubt; see the notes after the results.", "structure": {"cell": {"a": 12.005, "b": 7.858, "c": 7.445, "beta": 122.11}, "sites": [["V", "4e", 0, 0.2421, 0.25], ["H", "8f", 0.0323, 0.1112, 0.8758], ["H", "8f", 0.1831, 0.3538, 0.8484], ["H", "8f", 0.2122, 0.491, 0.6134], ["P", "8f", 0.2312, 0.3339, 0.7142], ["O", "4e", 0, 0.4451, 0.25], ["O", "4e", 0, 0.9595, 0.25], ["O", "8f", 0.1226, 0.2074, 0.143], ["O", "8f", 0.1504, 0.1989, 0.5478]], "relaxed_in": "r²SCAN+U+rVV10 (U = 1 eV on V)", "starting_structure": "a calculated one from the Alexandria database"}, "values": {"band_gap_eV": 4.29, "gap_type": "direct", "valence_top_at": "zone-boundary point k = (1, 0, 0)", "conduction_bottom_at": "zone-boundary point k = (1, 0, 0)", "least_direct_gap_eV": 4.29, "sizes_of_the_largest_moments_within_atomic_spheres_μB": {"V": 0.72, "O": 0.12}}, "ground_state": {"method": "r²SCAN+U+rVV10", "program": "dft", "energy_above_hull_meV_per_atom": 106, "band_gap_eV": 2.6, "magnetic_order": "ferromagnetic", "kind_of_order_is_decided_in_this_method": false}, "notes_on_the_results": {"notes": ["Both edges belong to the majority spin.", "The remaining notes are on the crystal's structure and ground state.", "The magnetic order is undecided, since the lowest states are too close to rank with confidence."]}, "run_times": {"this_property": ["HSE06 single point with band energies (30 atoms, 3×3×3 k-mesh, bands at 6 k-points, spin-polarised): 47 s on 16 vCPUs (Intel Xeon)."]}}